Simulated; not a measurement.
{"property": "XPS core-level shifts at a defect", "host": "monoclinic HfO₂", "formula": "HfO2", "space_group": "P2_1/c", "defect": "Sr on a site of Hf next to a vacancy of O", "symbol": "Sr_Hf–v_O(0)", "charge": 0, "series": ["Core-level shifts of Sr in monoclinic HfO₂", "Core-level shifts of the host's atoms around a guest on a site of Hf next to a vacancy of O in monoclinic HfO₂"], "method": "Every value is calculated by DFT, and not measured, in the plane-wave PAW program VASP 6.6.1. The cell has 144 sites, on a lattice from r²SCAN in our DFT code, with one mean-value k-point, a cutoff of 410 eV and the PAW files Hf_sv_GW, O and Sr_sv. The start is the lowest state of this charge in an earlier search of many sites, shapes and spins, in r²SCAN and HSE06. Its relaxation is in the meta-GGA r²SCAN, as a closed shell. That state's bonds, charges and core levels are used to choose at most three atoms, within 5.5 Å of the defect. On that structure, r²SCAN, the screened hybrid HSE06 and the GGA PBEsol give each one's binding energy as the difference of two total energies (ΔSCF), without and with a whole core hole. Its electron leaves the cell, the valence electrons relax, and the atoms and the other core electrons are held. The hole has no spin, and there is no spin–orbit coupling. Such an energy holds a constant of the PAW file, so only its shift is given, from a reference in the same supercell. Our own code aligns each cell with the perfect one by its far atoms' core levels, and takes out the potential of a charged defect's images, as Kumagai and Oba's point charges (Phys. Rev. B 89, 195205) in the crystal's calculated static permittivity. Bader charges are from critic2, with the smooth valence density summed in the whole density's basins, so they can differ from all-electron ones. The warm-ups start from neutral atoms' density, which in a charged cell draws a harmless warning from VASP's mixer (BRMIX).", "definitions": "A positive shift is to a higher binding energy. It's that between two peaks of one sample, with one Fermi level, in the limit of few defects. A defect that moves the Fermi level also moves all the peaks together, which isn't counted. A charged defect's own potential is counted, with no screening by free carriers or by a nearby defect of the other sign. The initial-state part is from the Kohn–Sham core level in the ground state, and the screening part is the rest, which is negative where the electrons screen the hole better than at the reference. The final state is the one that an SCF with a closed shell reached, and there are no satellites, widths or intensities. Few atoms lie beside a dilute defect, so a shift doesn't show that its peak could be seen. A small v is a vacancy.", "lab_check": "This method missed its lab check, whose mark was a mean miss of 25%. On 36 shifts of a host's atom with one or two known bonds changed, r²SCAN's mean miss was 0.63 eV, or 56% of the measured shifts' mean size (59% in HSE06 and 52% in PBEsol). Of the 34 that were measured at 0.3 eV or more, it gave 33 the right sign and 1 almost no shift, but it gave the smaller shift of Si–H in silicon the wrong sign. All are lines of O, C, Si, Ge or As, so no metal's line was checked, and none was measured at a lone defect in a bulk crystal. They are of the same bond at a surface, at an interface or in a film, where its strain, screening and charge differ. Our shift was too large in 13 of the 14 where our defect was charged (mostly O–H), and too small in 15 of the 22 where it was neutral. On 6 shifts between two forms of a guest, mostly in heavily doped or implanted samples, r²SCAN's mean miss was 2.55 eV (89%), with every sign right. Most of that miss is from two shifts in SiO₂ between forms of opposite charge, which it made about 2.5 times too large.", "known_error": "In our tests in r²SCAN, a cell about twice as large moved 35 shifts at 16 charged defects by a mean 0.02 eV (1.5% of their mean size) and at most 0.08, and 12 shifts at 6 neutral ones by a mean 0.04 eV (6%) and at most 0.15, at a deep defect in silicon. A cutoff of 600 eV with harder PAW files for the light elements moved 20 shifts by a mean 0.01 eV (0.7%). Like atoms' core levels in the perfect cells differ by up to 0.04 eV, and mostly by under 0.01, so a shift of under 0.1 eV means little. Searching 61 defects again, with three times the random moves, found a lower state at 7 of their 183 stable charges (4%).", "notes": ["In our tests on a few gas molecules, this PAW file for Hf, with its frozen core, made Hf 4f shifts from the HfO₂ molecule's line about 0.3 eV (19%) larger than all-electron ΔSCF's in PySCF."], "lines": [{"line": "Sr 3d", "atom": "Sr1", "which": "the defect's own Sr", "neighbours_in_r²SCAN": "7 O at 2.27 to 3.09 Å", "Bader_charge_in_r²SCAN_e": 1.59, "against": "the line of Sr_Hf(-2) in the same crystal", "shift_eV": {"r²SCAN": 1.51, "HSE06": 1.55, "PBEsol": 1.43}, "agreement_between_methods": "The three methods agree on the sign. They span 0.12 eV, or 8% of their mean size.", "parts_in_r²SCAN_eV": {"initial_state": 1.48, "screening": 0.03}, "alignment_and_images_included_in_r²SCAN_eV": 0.34, "reference_sites_in_r²SCAN": [{"neighbours": "7 O at 2.27 to 2.46 Å", "Bader_charge_e": 1.57}]}, {"line": "O 1s", "atom": "O3", "which": "the O whose bonds the defect changes most, or one of several such, which is on or near a site of its own, 2.3 Å from the nearest part of the defect", "neighbours_in_r²SCAN": "2 Hf at 1.95 to 2.05 Å and 1 Sr at 2.27 Å", "Bader_charge_in_r²SCAN_e": -1.29, "against": "the line of O on the same kind of site in the perfect crystal", "shift_eV": {"r²SCAN": -0.72, "HSE06": -0.73, "PBEsol": -0.68}, "shift_from_the_mean_line_of_all_its_sites_eV": {"r²SCAN": -0.96, "HSE06": -0.99, "PBEsol": -0.91}, "agreement_between_methods": "The three methods agree on the sign. They span 0.05 eV, or 7% of their mean size.", "parts_in_r²SCAN_eV": {"initial_state": -0.76, "screening": 0.04}, "alignment_and_images_included_in_r²SCAN_eV": -0.08, "reference_sites_in_r²SCAN": [{"share": 0.5, "neighbours": "4 Hf at 2.14 to 2.25 Å", "Bader_charge_e": -1.35, "shift_from_the_mean_eV": 0.24}, {"is_this_atom's": true, "share": 0.5, "neighbours": "3 Hf at 2.04 to 2.14 Å", "Bader_charge_e": -1.29, "shift_from_the_mean_eV": -0.24}]}, {"line": "Hf 4f", "atom": "Hf4", "which": "the Hf whose bonds the defect changes most, or one of several such, which is on or near a site of its own, 2.3 Å from the nearest part of the defect", "neighbours_in_r²SCAN": "6 O at 2.02 to 2.15 Å", "Bader_charge_in_r²SCAN_e": 2.59, "against": "the line of Hf in the perfect crystal", "shift_eV": {"r²SCAN": 0.29, "HSE06": 0.32, "PBEsol": 0.27}, "agreement_between_methods": "The three methods agree on the sign. They span 0.05 eV, or 17% of their mean size.", "parts_in_r²SCAN_eV": {"initial_state": 0.28, "screening": 0.01}, "alignment_and_images_included_in_r²SCAN_eV": -0.08, "reference_sites_in_r²SCAN": [{"neighbours": "7 O at 2.04 to 2.25 Å", "Bader_charge_e": 2.65}]}], "structure_in_r²SCAN": {"shape": "One Sr lies on a 7-fold site of Hf, with 7 O at 2.27 to 3.09 Å. A 3-fold site of O is empty, 1.79 Å from the Sr. The empty site of O is of kind 2 of 2, which has 3 Hf at 2.04 to 2.14 Å in the perfect crystal.", "largest_force_eV_per_Å": 0.03, "triplet_above_the_closed_shell_at_this_structure_and_k_point_eV": 4.38, "nearest_and_most_shifted_atoms": {"columns": "atom, x, y and z (Å from the defect's middle), Bader charge (e), and initial-state shift (eV; Hf 4f, O 1s and Sr 3d) from its own site in the perfect crystal, or for one of the defect's own atoms from its reference", "rows": ["Sr1 -0.765 0.436 -0.170 +1.59 +1.48", "O2 2.708 -0.864 0.948 -1.39 +0.64", "O3 0.278 2.323 -0.866 -1.29 -0.76", "Hf4 2.059 -2.126 -0.634 +2.59 +0.28", "O5 -1.778 -0.992 -1.665 -1.33 -0.47", "Hf6 1.562 0.324 2.270 +2.57 -0.07", "O7 -0.113 1.293 1.964 -1.29 -0.31", "O8 -2.163 -1.053 1.139 -1.34 -0.40", "O9 1.060 -1.070 -2.158 -1.34 +0.43", "O10 -2.140 1.736 -1.829 -1.34 -0.50", "O11 -2.588 1.799 0.969 -1.35 -0.55", "O12 0.187 -2.900 -0.703 -1.32 +0.32", "O13 0.356 -1.301 2.691 -1.32 +0.09", "O14 2.542 1.772 0.907 -1.37 +0.09", "O15 3.531 -0.858 -1.554 -1.36 +0.10", "Hf16 -3.232 -1.973 -0.538 +2.65 -0.18", "O17 3.022 -3.509 -1.755 -1.33 +0.57"]}, "references": {"Sr_Hf(-2)": "One Sr lies on a 7-fold site of Hf, with 7 O at 2.27 to 2.46 Å."}, "primitive_cell_Å": ["5.1136 0.0000 -0.0068", "0.0000 5.1816 0.0000", "-0.8647 0.0000 5.2237"], "supercell_matrix": [[-1, 2, -1], [1, 2, 1], [2, -1, -1]], "nearest_image_Å": 12.4}, "run_times": ["r²SCAN relaxation in VASP, with core levels and a triplet's single point, 2 runs (143 to 144 atoms): 1,126 to 1,133 s each on 16 vCPUs (AMD EPYC).", "r²SCAN relaxation of the perfect cell in VASP, with core levels and Bader charges (144 atoms): 341 s on 16 vCPUs (AMD EPYC).", "r²SCAN single point in VASP, and its Bader charges in critic2, 3 runs (143 to 144 atoms): 215 to 277 s each on 16 vCPUs (AMD EPYC).", "r²SCAN single points without a core hole and with each, in VASP, from a semilocal warm-up, 4 runs (143 to 144 atoms): 500 to 1,721 s each on 16 vCPUs (AMD EPYC, Intel Xeon).", "HSE06 single point without a core hole, in VASP, from a semilocal warm-up, 3 runs (143 to 144 atoms): 1,096 to 2,080 s each on 16 vCPUs (AMD EPYC, Intel Xeon).", "HSE06 single point with a core hole, in VASP, from a semilocal warm-up, 7 runs (143 to 144 atoms): 1,254 to 2,152 s each on 16 vCPUs (AMD EPYC, Intel Xeon).", "PBEsol single points without a core hole and with each, in VASP, from a semilocal warm-up, 4 runs (143 to 144 atoms): 265 to 554 s each on 16 vCPUs (AMD EPYC).", "PBEsol single point without a core hole, in VASP, from a semilocal warm-up (144 atoms): 222 s on 16 vCPUs (AMD EPYC)."]}